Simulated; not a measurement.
{"property": "hyperfine couplings of a paramagnetic defect, as ESR and ENDOR would see them", "host": "4H-SiC", "formula": "SiC", "defect": "B on a site of C next to Mg on a site of Si", "symbol": "B_C–Mg_Si", "charge": -2, "spin_S": "1/2", "lies_on": "the quasi-cubic site of C and the quasi-cubic site of Si", "method": "Every coupling is calculated by DFT, and not measured, in the plane-wave PAW program VASP 6.6.1 (a patched build), with the tensors as in Szász, Hornos, Marsman and Gali (Phys. Rev. B 88, 075202). Each is under its method's name: the screened hybrid HSE06; DD-PBE0, an unscreened hybrid with a share of 1/ε∞ = 0.151 of exact exchange (with ε∞ from r²SCAN in our DFT code); the meta-GGA r²SCAN; or the GGA PBEsol. With less exact exchange a trapped carrier tends to spread further. The cell has 160 sites, on r²SCAN's lattice from our DFT code, with the Γ point alone, a cutoff of 405 eV and the PAW files B, C, Mg_pv and Si_GW. The starting structure and the spin came from an earlier search over sites, shapes and spins, in r²SCAN and HSE06 in our DFT code. HSE06 relaxed it at that spin, aiming at forces under 0.05 eV/Å. Each method was then made self-consistent at that one structure and spin, from HSE06's orbitals. To show the one k-point's error, which is probably smaller in the hybrids, PBEsol was also run on a 2×2×2 Monkhorst–Pack mesh. The contact term includes VASP's perturbative term for the core's polarisation at B and C, which VASP finds with a GGA's potential in every method. It leaves out the frozen core's polarisation at Mg and Si. The calculation is scalar-relativistic, with no spin–orbit coupling, and so has no g shift and no orbital term. It has no vibrations either. Nuclear spins, moments and abundances are from EasySpin's table, after Stone (IAEA INDC(NDS)-0658 and 0650).", "lab_check": "For nuclei other than transition-metal guests' own, the method passed its check against 73 measured couplings of 45 centres: HSE06's median error in a coupling's size was 7%, with 65 within 30%. DD-PBE0's was 7%, r²SCAN's 10% and PBEsol's 19%. HSE06's median error in 16 measured quadrupole couplings' sizes was 8%, and 58 of 71 centres had the point group of their source's model. Signs weren't checked, and many of the measured values were read from abstracts or from others' tables. Another 8 measured centres have no finished calculation.", "known_error": "In tests in HSE06 on a few centres, the largest coupling of the atom with the most spin changed by up to 7% in a cell twice as large (5 centres, in SiC, AlN, Si₃N₄ and HfO₂), by up to 3% with a higher cutoff and finer grids (9 centres), and by under 1% when relaxed further (10). In the first two of those tests, weaker couplings changed by up to 11% and 6%. All of those were at the Γ point. For five more centres in smaller cells of InGaZnO₄, In₂O₃ and ZnO, three of them at a mean-value point, the higher cutoff and finer grids changed none by over 4%. In narrower gaps the spin reaches further, and the errors are larger: for Se⁺ in Si, in PBEsol, 512 sites on a mesh changed the nearest Si's coupling by about 20%, and a weaker one by over a factor of two. Each PAW file was tested on a few small radicals or free ions, against all-electron X2C in PySCF in the same functional, with the coupling's operator by our own code. Each isotope below has VASP's error in a for the worst test with s-like spin, and for the worst with pure p or d spin, whose a comes from polarisation alone, where there was such a test. Those errors are percentages of the all-electron HSE06 value, and a positive one lies on the side away from zero. With p or d spin, much of r²SCAN's and PBEsol's difference from HSE06 in a is this error in the core's treatment, so b and the atoms' spins compare the functionals more fairly. The field gradients weren't tested in that way. Quadrupole couplings of B, Zn, Ga, Ge and In may be somewhat off. Searching 61 defects again, with three times the random moves, found a lower state at 7 of their 183 stable charges (4%).", "definitions": "Couplings are for H = S·A·I, with the state's whole spin S, and include the sign of the isotope's magnetic moment. The isotropic part a is the contact term. The axial part b is half of the dipolar principal value of largest size, so an axial tensor has a + 2b along its axis and a − b across it. At g = 2, 28.0 MHz splits a line by 1 mT. Vzz is the electric field gradient's principal value of largest size, and η is |Vxx − Vyy|/|Vzz|. In the methods other than HSE06, b and Vzz are from the principal values whose axes lie nearest to HSE06's. An atom's spin is the net spin, in electrons, of all the space that is nearer to it than to any other atom, so a vacancy's is shared among its neighbours. The parts by angular momentum are those within its PAW sphere, which misses much of a diffuse orbital and can take in some of a neighbour's. Places are in Å from the defect's middle. They and the axes are in the Cartesian frame of the primitive cell below. A small v is a vacancy.", "structure_in_HSE06": {"in_words": "One B lies on a 4-fold site of C, with 3 Si at 1.89 to 1.90 Å and 1 Mg at 2.21 Å. One Mg lies on a 4-fold site of Si, with 3 C at 2.07 Å and 1 B at 2.21 Å. Those two atoms are 2.21 Å apart.", "atoms_as_element_x_y_z_spin": ["B 0.00 0.00 1.11 0.53", "Mg 0.00 0.00 -1.11 0.11", "Si 0.00 1.85 1.52 0.02", "Si 1.60 -0.92 1.52 0.02", "Si -1.60 -0.92 1.52 0.02", "C 0.00 -1.98 -1.69 0.02", "C -1.72 0.99 -1.69 0.02", "C 1.72 1.00 -1.69 0.02"]}, "spin_on_all_atoms_by_element": {"HSE06": {"B": 0.53, "C": 0.24, "Mg": 0.11, "Si": 0.12}, "DD-PBE0": {"B": 0.52, "C": 0.25, "Mg": 0.11, "Si": 0.13}, "r²SCAN": {"B": 0.53, "C": 0.25, "Mg": 0.11, "Si": 0.11}, "PBEsol": {"B": 0.47, "C": 0.28, "Mg": 0.1, "Si": 0.15}, "PBEsol on the mesh": {"B": 0.47, "C": 0.28, "Mg": 0.1, "Si": 0.14}}, "isotopes": {"¹¹B": {"I": "3/2", "γ/2π_MHz/T": 13.663, "Q_barn": 0.04059, "natural_abundance_percent": 80.1, "tests_on_radicals": {"with s-like spin": {"all_electron_a_in_HSE06_MHz": 375, "VASP's_error_percent": {"HSE06": 1, "r²SCAN": 2, "PBEsol": 4}}, "with pure p spin": {"all_electron_a_in_HSE06_MHz": -22.0, "VASP's_error_percent": {"HSE06": 99, "r²SCAN": -81, "PBEsol": 5}}, "VASP's_error_in_b_in_HSE06_percent": 2}}, "²⁵Mg": {"I": "5/2", "γ/2π_MHz/T": -2.608, "Q_barn": 0.199, "natural_abundance_percent": 10.0, "tests_on_radicals": {"with s-like spin": {"all_electron_a_in_HSE06_MHz": -177, "VASP's_error_percent": {"HSE06": 0, "r²SCAN": -6, "PBEsol": 0}}, "VASP's_error_in_b_in_HSE06_percent": 1}}, "¹³C": {"I": "1/2", "γ/2π_MHz/T": 10.708, "natural_abundance_percent": 1.07, "tests_on_radicals": {"with s-like spin": {"all_electron_a_in_HSE06_MHz": 288, "VASP's_error_percent": {"HSE06": 1, "r²SCAN": 9, "PBEsol": 5}}, "with pure p spin": {"all_electron_a_in_HSE06_MHz": 83.2, "VASP's_error_percent": {"HSE06": 5, "r²SCAN": 40, "PBEsol": 19}}, "VASP's_error_in_b_in_HSE06_percent": 3}}, "²⁹Si": {"I": "1/2", "γ/2π_MHz/T": -8.465, "natural_abundance_percent": 4.6832, "tests_on_radicals": {"with s-like spin": {"all_electron_a_in_HSE06_MHz": -416, "VASP's_error_percent": {"HSE06": 1, "r²SCAN": -5, "PBEsol": 2}}, "with pure p spin": {"all_electron_a_in_HSE06_MHz": -145, "VASP's_error_percent": {"HSE06": 3, "r²SCAN": -15, "PBEsol": 8}}, "VASP's_error_in_b_in_HSE06_percent": -1}}}, "about_the_shells": "No symmetry was imposed on the runs. The approximate point group has those of the crystal's operations that keep the nearby atoms within 0.07 Å (0.2 Å in a flexible network, if its bonds match), and the main spins and their couplings within 15%, in HSE06 or on a mesh if one was run. Spins and tensors are averaged over it, since the supercell and its k-point often have less symmetry than the defect. Where they split like nuclei by more than that, the group found is too low. A shell is the nuclei of one element that lie about as far from the defect's middle and whose principal values match within about 5% of the largest, by symmetry or by chance. Its values are their mean, and its place, neighbours and axis are those of one of them. Only the defect's own atoms, those with the most spin and the most strongly coupled are given, and none that lies nearly as close to the defect's image in the next cell. The values are for one frozen structure, whose spin can be gathered on fewer atoms than ESR finds. A real centre that hops or tunnels between like distortions shows their average, and one on another of the host's sites may differ.", "approximate_point_group": "C3v", "shells": [{"nucleus": "¹¹B", "count": 1, "role": "the defect's own and the one with the most spin in HSE06", "place_Å": "0.00 0.00 1.11", "neighbours": "3 Si at 1.89 to 1.90 Å and 1 Mg at 2.21 Å", "spin_on_each_atom": {"HSE06": 0.531, "DD-PBE0": 0.515, "r²SCAN": 0.532, "PBEsol": 0.467, "PBEsol on the mesh": 0.474}, "spin_in_its_sphere_in_HSE06": {"s": 0.019, "p": 0.272}, "isotropic_a_MHz": {"HSE06": 37.2, "DD-PBE0": 34.2, "r²SCAN": 65.1, "PBEsol": 30.6, "PBEsol on the mesh": 31.9}, "core's_part_of_a_in_HSE06_MHz": -44.2, "axial_b_MHz": {"HSE06": 33.5, "DD-PBE0": 32.8, "r²SCAN": 34.5, "PBEsol": 29.3, "PBEsol on the mesh": 29.8}, "principal_values_in_HSE06_MHz": [104, 3.73, 3.73], "axis_of_b_in_HSE06": "0.00 0.00 1.00", "quadrupole_coupling_eQVzz/h_MHz": {"HSE06": 2.39, "DD-PBE0": 2.37, "r²SCAN": 2.29, "PBEsol": 2.31, "PBEsol on the mesh": 2.22}, "η_in_HSE06": 0.0}, {"nucleus": "²⁵Mg", "count": 1, "role": "the defect's own", "place_Å": "0.00 0.00 -1.11", "from_the_nearest_atom_with_the_most_spin_Å": 2.21, "neighbours": "3 C at 2.07 Å and 1 B at 2.21 Å", "spin_on_each_atom": {"HSE06": 0.112, "DD-PBE0": 0.108, "r²SCAN": 0.109, "PBEsol": 0.1, "PBEsol on the mesh": 0.101}, "spin_in_its_sphere_in_HSE06": {"s": 0.007, "p": 0.025, "d": 0.007}, "isotropic_a_MHz": {"HSE06": -15.1, "DD-PBE0": -13.9, "r²SCAN": -15.1, "PBEsol": -11.7, "PBEsol on the mesh": -11.1}, "axial_b_MHz": {"HSE06": -4.68, "DD-PBE0": -4.57, "r²SCAN": -4.76, "PBEsol": -4.23, "PBEsol on the mesh": -4.32}, "principal_values_in_HSE06_MHz": [-24.5, -10.4, -10.4], "axis_of_b_in_HSE06": "0.00 0.00 1.00", "quadrupole_coupling_eQVzz/h_MHz": {"HSE06": 15.6, "DD-PBE0": 15.3, "r²SCAN": 15.5, "PBEsol": 14.8, "PBEsol on the mesh": 14.6}, "η_in_HSE06": 0.0}, {"nucleus": "¹³C", "count": 3, "place_Å": "0.00 1.81 3.44", "from_the_nearest_atom_with_the_most_spin_Å": 2.95, "neighbours": "4 Si at 1.86 to 1.92 Å", "spin_on_each_atom": {"HSE06": 0.04, "DD-PBE0": 0.04, "r²SCAN": 0.041, "PBEsol": 0.042, "PBEsol on the mesh": 0.042}, "spin_in_its_sphere_in_HSE06": {"s": 0.004, "p": 0.02}, "isotropic_a_MHz": {"HSE06": 28.7, "DD-PBE0": 27.8, "r²SCAN": 31.3, "PBEsol": 26.0, "PBEsol on the mesh": 25.7}, "core's_part_of_a_in_HSE06_MHz": -3.53, "axial_b_MHz": {"HSE06": 3.85, "DD-PBE0": 3.89, "r²SCAN": 4.05, "PBEsol": 3.92, "PBEsol on the mesh": 3.98}, "principal_values_in_HSE06_MHz": [36.4, 25.1, 24.6], "axis_of_b_in_HSE06": "0.00 0.38 0.92"}, {"nucleus": "²⁹Si", "count": 3, "place_Å": "0.00 1.85 1.52", "from_the_nearest_atom_with_the_most_spin_Å": 1.89, "neighbours": "1 B at 1.89 Å and 3 C at 1.89 to 1.92 Å", "spin_on_each_atom": {"HSE06": 0.019, "DD-PBE0": 0.02, "r²SCAN": 0.015, "PBEsol": 0.021, "PBEsol on the mesh": 0.021}, "spin_in_its_sphere_in_HSE06": {"s": -0.003, "p": -0.006, "d": 0.012}, "isotropic_a_MHz": {"HSE06": 29.2, "DD-PBE0": 26.6, "r²SCAN": 29.2, "PBEsol": 20.4, "PBEsol on the mesh": 20.7}, "axial_b_MHz": {"HSE06": 1.49, "DD-PBE0": 1.3, "r²SCAN": 1.41, "PBEsol": 0.83, "PBEsol on the mesh": 0.8}, "principal_values_in_HSE06_MHz": [32.2, 28.9, 26.6], "axis_of_b_in_HSE06": "0.00 0.50 0.87"}, {"nucleus": "²⁹Si", "count": 1, "place_Å": "0.00 0.00 4.00", "from_the_nearest_atom_with_the_most_spin_Å": 2.89, "neighbours": "4 C at 1.89 to 1.91 Å", "spin_on_each_atom": {"HSE06": 0.006, "DD-PBE0": 0.006, "r²SCAN": 0.004, "PBEsol": 0.007, "PBEsol on the mesh": 0.007}, "spin_in_its_sphere_in_HSE06": {"s": 0.002, "p": -0.002, "d": 0.001}, "isotropic_a_MHz": {"HSE06": -21.4, "DD-PBE0": -21.1, "r²SCAN": -21.5, "PBEsol": -19.8, "PBEsol on the mesh": -20.9}, "axial_b_MHz": {"HSE06": -0.23, "DD-PBE0": -0.26, "r²SCAN": -0.06, "PBEsol": -0.38, "PBEsol on the mesh": -0.39}, "principal_values_in_HSE06_MHz": [-21.8, -21.1, -21.1], "axis_of_b_in_HSE06": "0.00 0.00 1.00"}, {"nucleus": "¹³C", "count": 3, "place_Å": "0.00 -1.98 -1.69", "from_the_nearest_atom_with_the_most_spin_Å": 3.43, "neighbours": "3 Si at 1.81 to 1.82 Å and 1 Mg at 2.07 Å", "spin_on_each_atom": {"HSE06": 0.024, "DD-PBE0": 0.025, "r²SCAN": 0.025, "PBEsol": 0.028, "PBEsol on the mesh": 0.029}, "spin_in_its_sphere_in_HSE06": {"s": 0.002, "p": 0.012}, "isotropic_a_MHz": {"HSE06": 11.7, "DD-PBE0": 11.2, "r²SCAN": 12.8, "PBEsol": 10.0, "PBEsol on the mesh": 9.65}, "core's_part_of_a_in_HSE06_MHz": -2.3, "axial_b_MHz": {"HSE06": 2.55, "DD-PBE0": 2.62, "r²SCAN": 2.68, "PBEsol": 2.74, "PBEsol on the mesh": 2.97}, "principal_values_in_HSE06_MHz": [16.8, 9.14, 9.12], "axis_of_b_in_HSE06": "0.00 0.74 0.67"}, {"nucleus": "¹³C", "count": 1, "place_Å": "0.00 0.00 -4.12", "from_the_nearest_atom_with_the_most_spin_Å": 5.23, "neighbours": "4 Si at 1.89 to 1.91 Å", "spin_on_each_atom": {"HSE06": 0.002, "DD-PBE0": 0.002, "r²SCAN": 0.002, "PBEsol": 0.002, "PBEsol on the mesh": 0.002}, "spin_in_its_sphere_in_HSE06": {"s": 0.001}, "isotropic_a_MHz": {"HSE06": 7.71, "DD-PBE0": 8.6, "r²SCAN": 8.14, "PBEsol": 11.5, "PBEsol on the mesh": 9.36}, "core's_part_of_a_in_HSE06_MHz": 0.18, "axial_b_MHz": {"HSE06": 0.16, "DD-PBE0": 0.16, "r²SCAN": 0.16, "PBEsol": 0.16, "PBEsol on the mesh": 0.18}, "principal_values_in_HSE06_MHz": [8.03, 7.54, 7.54], "axis_of_b_in_HSE06": "0.00 0.00 1.00"}, {"nucleus": "²⁹Si", "count": 3, "place_Å": "0.00 -1.81 -3.50", "from_the_nearest_atom_with_the_most_spin_Å": 4.95, "neighbours": "4 C at 1.82 to 1.91 Å", "spin_on_each_atom": {"HSE06": 0.005, "DD-PBE0": 0.005, "r²SCAN": 0.005, "PBEsol": 0.006, "PBEsol on the mesh": 0.006}, "spin_in_its_sphere_in_HSE06": {"p": 0.002, "d": 0.001}, "isotropic_a_MHz": {"HSE06": -2.75, "DD-PBE0": -2.83, "r²SCAN": -3.12, "PBEsol": -3.05, "PBEsol on the mesh": -4.5}, "axial_b_MHz": {"HSE06": -0.73, "DD-PBE0": -0.78, "r²SCAN": -0.81, "PBEsol": -0.88, "PBEsol on the mesh": -0.81}, "principal_values_in_HSE06_MHz": [-4.22, -2.08, -1.97], "axis_of_b_in_HSE06": "0.00 -0.42 0.91"}], "agreement_between_methods": {"about": "Each is against HSE06. The overlap is 1 − Σ|s − s′|/Σ(|s| + |s′|) over all atoms, and is 1 where their spins are the same. The counts and the mean are over the shells above that have a principal value of 5 MHz or more in HSE06, and the mean is of the changes' sizes, in the principal value whose axis lies nearest to that of HSE06's largest.", "DD-PBE0": {"overlap_of_the_atoms'_spins": 0.98, "shells_with_the_same_sign_of_a": "7 of 7", "same_strongest_shell": true, "mean_change_in_the_largest_principal_value_percent": 5}, "r²SCAN": {"overlap_of_the_atoms'_spins": 0.98, "shells_with_the_same_sign_of_a": "7 of 7", "same_strongest_shell": true, "mean_change_in_the_largest_principal_value_percent": 7}, "PBEsol": {"overlap_of_the_atoms'_spins": 0.93, "shells_with_the_same_sign_of_a": "7 of 7", "same_strongest_shell": true, "mean_change_in_the_largest_principal_value_percent": 19}}, "host_crystal": {"space_group": "P6_3mc", "primitive_cell_Å": ["3.0779 0.0000 0.0000", "-1.5390 2.6655 0.0000", "0.0000 0.0000 10.0772"], "supercell_matrix": [[0, 4, 0], [2, -1, -1], [-5, -2, 0]], "nearest_image_Å": 12.3}, "run_times": ["a rough start in PBEsol or PBEsol+U, an HSE06 relaxation, and the couplings in HSE06 and then in the three other methods, and in PBEsol on a mesh, in VASP (160 atoms): 2,703 s on 16 vCPUs (Intel Xeon)."]}